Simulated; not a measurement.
{"formula": "FeSc4Cl5", "space_group": "P4_2/nnm", "property": "a calculation that gave no result", "of": {"calculation": "a Mössbauer calculation", "settings": {"element": "Fe"}}, "method": {"name": "a Mössbauer calculation, for the crystal as relaxed in r²SCAN", "program": "dft"}, "notes": ["The remaining notes are on the crystal's structure and ground state.", "r²SCAN can choose the wrong magnetic order, or give one to a crystal that really has none."], "caution": "The crystal's structure or ground state is in some doubt; see the notes after the results.", "structure": {"origin_choice": 2, "cell": {"a": 10.599, "c": 15.393}, "sites": [["Fe", "8m", 0.1491, 0.8509, 0.1809], ["Sc", "8m", 0.1154, 0.8846, 0.3452], ["Sc", "8m", 0.1366, 0.8634, 0.0222], ["Sc", "16n", 0.0783, 0.1332, 0.8272], ["Cl", "8k", 0.1168, 0.1168, 0], ["Cl", "8m", 0.1073, 0.8927, 0.8388], ["Cl", "8m", 0.126, 0.874, 0.5182], ["Cl", "16n", 0.1284, 0.1462, 0.3365]], "relaxed_in": "r²SCAN", "starting_structure": "a calculated one from the Materials Project"}, "ground_state": {"method": "r²SCAN", "program": "dft", "energy_above_hull_meV_per_atom": 0, "magnetic_order": "antiferromagnetic", "kind_of_order_is_decided_in_this_method": false}, "notes_on_the_results": {"notes": ["The electrons settled in another state when they were calculated again.", "The remaining notes are on the crystal's structure and ground state.", "The magnetic order is undecided, since the lowest states are too close to rank with confidence.", "Without a U, the gap in r²SCAN of a compound with moments on an open d shell can be several times too narrow."]}, "run_times": {"this_calculation": ["r²SCAN single point with electric field gradients (80 atoms, 36 k-points, spin-polarised): 29 min on 16 vCPUs (Intel Xeon)."]}}